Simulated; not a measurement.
{"formula": "Y2Ir3Si", "space_group": "R-3m", "property": "optical response and colour of a metal", "method": {"name": "r²SCAN", "program": "dft", "known_error": "In our tests on 21 metals, its reflectance near 633 nm missed the measured one by 4 percentage points in the median, but by 19 to 28 in copper, TiN and AuAl₂, and in an earlier test by 38 in VN."}, "notes": ["The spectrum is that of independent particles, without local fields or spin–orbit coupling. The free electrons' damping isn't calculated, but taken as 0.1 eV. The transitions between bands are smeared by 0.1 eV, and their lifetimes, which would smooth peaks and dips, are left out.", "A reflectance is a flat surface's at normal incidence, and the colour is that of its mirror reflection in daylight. They and ε are means over polarisations. The film is free-standing and has that mean ε, and the sunlight is AM1.5G. The sphere is far smaller than the wavelength, and a value for a range is a mean over photon energy.", "The lowest plasmon is taken as the first energy at which ε₁ rises through zero with an ε₂ under 2, or under 5 if that zero is sharp. The strongest peak of energy loss can lie far higher. Over 8 eV ε₁ often grazes zero, so the plasmon can be many eV wide, and another zero could have counted. Its energy hasn't been tested against measurement."], "caution": "The crystal's structure or ground state is in some doubt; see the notes after the results.", "structure": {"cell": {"a": 5.536, "c": 11.758}, "sites": [["Y", "6c", 0, 0, 0.374], ["Ir", "9d", 0.5, 0, 0.5], ["Si", "3a", 0, 0, 0]], "relaxed_in": "r²SCAN", "starting_structure": "a calculated one, made by putting other elements into a structure from the Materials Project or the Crystallography Open Database and relaxing it with the learned potential PET-OMat"}, "values": {"unscreened_plasma_energy_of_free_electrons_eV": 4.39, "least_unscreened_plasma_energy_over_polarisations_eV": 3.78, "polarisation_of_plasmon_and_onset": "along c", "lowest_plasmon_eV": 17.9, "interband_onset_eV": null, "reflectance_percent": {"450 nm": 54, "550 nm": 58, "633 nm": 56, "650 nm": 56}, "permittivity_at_633_nm": {"ε1": 3.0, "ε2": 22}, "interband_ε2": {"0.5 eV": 46, "0.75 eV": 60, "1 eV": 41, "1.25 eV": 29, "1.5 eV": 25, "2 eV": 22, "3 eV": 15, "5 eV": 8.4}, "colour_CIELAB": {"L*": 80, "a*": -2, "b*": 3, "C*": 4}, "sunlight_absorbed_by_an_opaque_piece_percent": 40, "daylight_through_a_10_nm_film_percent": 20, "width_of_hyperbolic_range_eV": 0.0, "absorption_of_a_small_sphere_in_water_um2_per_um3": {"400 to 700 nm": 14, "700 to 1350 nm": 4.2}, "mean_interband_ε2_from_800_to_2500_nm": 41}, "ground_state": {"method": "r²SCAN", "program": "dft", "energy_above_hull_meV_per_atom": 22, "magnetic_order": "none"}, "notes_on_the_results": {"notes": ["The free electrons' plasma energy is 4.39 eV (3.8 across c and 5.4 along c). The plasmon is given for light polarised along c, where the crystal conducts best. That polarisation's ε₁ first rises through zero at 3.77 eV, but with an ε₂ of 10 that is too damped to count as a plasmon. The lowest zero that is sharp, or has little loss, is the plasmon at 17.90 eV.", "Up to 8 eV, the mean ε₂ of the transitions between bands has a local peak of 61 at 0.7 eV. For light polarised along c, the ε₂ of the transitions between bands is already over 1 at 0.3 eV, the lowest energy that is looked at, so no onset is given. A clear window, in which it stays under 1 just above the plasmon, is looked for only where the plasmon lies under 5 eV.", "At 633 nm, by axis, ε is 8.7 + 25i across c and −8.4 + 17i along c. Depending on the polarisation, it reflects 53% across c and 63% along c, a contrast of 10 points.", "The absorption of a small sphere of it in water has no strong, clear peak between 0.5 and 5 eV, but rises to 51 μm² per μm³ by 5 eV. The sphere's plasmon needs ε₁ near −3.5 and a small ε₂.", "From 0.67 eV to 2.27 eV, ε₁ is negative for one polarisation and positive for another, and that is the widest of several such stretches. But to count as hyperbolic it has to be larger in size than ε₂ in both, and no such range is 0.05 eV wide. Within that stretch it comes nearest at 1.92 eV, where ε is 8.6 + 24i across c and −9.3 + 17i along c.", "The remaining notes are on the crystal's structure and ground state.", "Learned potentials relaxed some other structures of this formula and put them higher, and DFT didn't calculate them, so one may still be lower."]}, "run_times": {"this_property": ["r²SCAN single point with independent-particle optics (6 atoms, 676 k-points, 57 empty bands, k·p interpolation between the k-points): 22 min on 4 vCPUs (AMD EPYC)."]}}